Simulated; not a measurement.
{"formula": "CoSO4", "space_group": "I-4", "property": "magnetic ground state among collinear orders", "method": {"name": "r²SCAN+U (U = 2.3 eV on Co)", "program": "dft", "known_error": "On oxides and halides with a U in our tests, it told rightly whether a magnet has a net moment or is an antiferromagnet in 158 of 184, missed measured ordered moments by 0.3 μB on average, and gave an order to 10 of 11 that really have none. Its competing phases and elements may have used any of our builds. Put on one zero, their energies agreed within 0.13 meV per atom in nine of ten, but about one magnetic run in fifty ended in another state."}, "notes": ["The moments are spins alone, and a site's is that within a sphere whose radius is about 0.4 of its atom's shortest bond.", "In our tests on oxides, the gap in r²SCAN with a U missed measured ones by 0.5 eV on average, and was about as often too wide as too narrow."], "caution": "Some of these results are doubtful; see the notes after them.", "structure": {"cell": {"a": 5.012, "c": 7.322}, "sites": [["Co", "2a", 0, 0, 0], ["S", "2c", 0, 0.5, 0.25], ["O", "8g", 0.1457, 0.3041, 0.1363]], "relaxed_in": "r²SCAN+U (U = 2.3 eV on Co)", "starting_structure": "a calculated one from the Alexandria database"}, "values": {"magnetic_order": "antiferromagnetic", "kind_of_order_is_decided_in_this_method": true, "net_moment_μB_per_formula_unit": 0.0, "site_moments_μB": {"Co": [2.54, -2.54]}, "list_of_orders": [{"order": "the ground state's order (spins opposed in none of the Co–Co pairs at 5.01 Å, all at 5.10 Å and none at 7.32 Å)", "energy_meV_per_magnetic_atom": -1.4}, {"order": "spins opposed in all of the Co–Co pairs at 5.01 Å, half at 5.10 Å and all at 7.32 Å", "energy_meV_per_magnetic_atom": -1.0}, {"order": "spins opposed in all of the Co–Co pairs at 5.01 Å, half at 5.10 Å and none at 7.32 Å", "energy_meV_per_magnetic_atom": -1.0}, {"order": "spins opposed in half of the Co–Co pairs at 5.01 Å, half at 5.10 Å and all at 7.32 Å", "energy_meV_per_magnetic_atom": -0.8}, {"order": "parallel spins", "energy_meV_per_magnetic_atom": 0}]}, "ground_state": {"method": "r²SCAN+U", "program": "dft", "energy_above_hull_meV_per_atom": 49}, "notes_on_the_results": {"notes": ["By their coarse meshes of k-points, the list's energies can be several meV off.", "The crystal's relaxation moved far from the starting structure.", "The crystal lies 49 meV per atom above another structure of this formula, one from the Materials Project in space group Cmcm.", "Spins are parallel out to 5.01 Å, and opposed in all of the Co–Co pairs at 5.10 Å and in none at 7.09 Å. The spins form alternating (001) layers, 3.7 Å apart.", "This is the lowest state found from 11 collinear starts. The list's distances and energies, per Co, are from rougher runs with fewer k-points, on the structure relaxed from parallel spins. With the full k-points, and relaxed only where that promised a gain, this state lies 1.4 meV per Co below parallel spins. Relaxing this order promised next to no gain, so its structure is the one to which the parallel start relaxed. The list leaves out further states, from −0.7 up.", "The electrons with a U may settle in several states, and this is the lowest that a search found in this cell."]}}